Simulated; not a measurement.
{"material": "amorphous SiO₂/largely crystalline HfO₂ with an oxide layer of 75% B and 25% Ti", "family": "dipole layers between amorphous silica and largely crystalline hafnia", "design": {"dopant": "B", "codopant": "Ti", "share": 25}, "added_cations_1e14_per_cm2": {"B": 5.44, "Ti": 1.81}, "method": "Learned potentials made this structure. NEP89 quenched the two films, and PET-MAD relaxed them, and then, with every mass set to 25 u, melted the middle of the stack at 5000 K, held it at 3200 K for 4.5 ps, cooled it to 1400 K in 9 ps and then to 100 K, and relaxed it. r²SCAN at 500 eV (PAW, Γ point, dipole correction) then relaxed it for up to 12 steps, towards 0.12 eV/Å. Atoms tagged 0 stayed where the potentials put them, and those tagged 2 moved as one body. The undoped stacks' and crystalline oxides' values were calculated beforehand in the DFT code, with the same PAW files. A threshold shift is the vacuum step of a blank, which is the same stack with a layer of HfO₂, less this stack's.", "check_against_measurements": "This method missed its check: for six elements, differences between mean shifts were 0.32 V off, where 0.25 was allowed and predicting no change gives 0.44. That supports a large change's direction, and not its size. The other quantities are unchecked. No measured shift was compared for B. Measured with Ti alone, in other stacks: about +0.25 V for 1 nm of its oxide (Maeng et al., Applied Physics Letters 96, 082905, 2010).", "limits": "There is no silicon channel, gate metal or fixed charge, and the layer was put at the interface by hand. The potentials have no explicit long-range electrostatics. PET-MAD's energies favour large dipoles more than r²SCAN's do, so it probably exaggerates differences between layers. The slab's free faces can set its gap. The melt's height is fixed by an assumed volume for each oxide, which the added thickness mostly repeats.", "note": "This is one small glass. Its step scatters from glass to glass by 0.6 to 1.2 V, depending on the layer, so only the mean of many is a prediction. A state's shares are as the DFT code divides it among the atoms, and another division would give other shares.", "zero_of_the_shifts": "The blank only adds HfO₂ to HfO₂, which should shift nothing, yet its vacuum step lies 0.26 ± 0.05 V from that of the stack with no layer, for an unknown cause. So the zero of these shifts is unsure by about that much, and those from the blank were mostly more negative than the measured ones. This layer's mean shift is negative from the blank and positive from the stack with no layer, so the calculation doesn't show which way it moves a threshold.", "threshold_shift_of_all_cells_V": {"mean": -0.088, "standard_error": 0.072, "cells": 128, "mean_from_the_stack_with_no_layer": 0.177}, "r2SCAN": {"vacuum_step_hafnia_less_silica_eV": -1.807, "slab_gap_eV": 3.47, "highest_filled_state_shares": {"O": 0.95, "Si": 0.0, "Hf": 0.02, "B": 0.02, "Ti": 0.01}, "lowest_empty_state_shares": {"O": 0.17, "Si": 0.0, "Hf": 0.02, "B": 0.01, "Ti": 0.79}, "threshold_shift_V": 0.856, "largest_force_left_eV_per_angstrom": 0.085, "dopants": {"B": {"effective_coordination_number": 2.95, "oxygen_bond_angstrom": 1.367, "share_of_its_oxygens_on_Si": 0.12, "share_of_its_oxygens_on_Hf": 0.76}, "Ti": {"effective_coordination_number": 4.55, "oxygen_bond_angstrom": 1.899, "share_of_its_oxygens_on_Si": 0.11, "share_of_its_oxygens_on_Hf": 0.56}}, "Si_O_Si_bridges": 46, "oxygens_on_one_Si": 4, "O_O_bonds": 0}, "structure_from_the_learned_potentials": {"cell_angstrom": [10.5, 10.5, 29.0], "elements": "O O O O Si O O Si O O O Si O O Si O O Si O O O O O O O O O O Si O Si O Si O O Si O Si O O O O Si O Si O O Si O O Si Si Si O O Si O O O O O Si Si O Si Si O Si Si Si O O O O O O O O O O Hf Hf Hf Hf Hf O Hf O O Hf Hf O O O O O O O O Hf O O O Hf Hf O Hf O O Hf Hf O Hf O O Hf O O O O O O Hf O O Hf Hf Hf O O Hf Hf Hf O Hf O O O O O O O O O O O B O B O O B O B O O Ti O O O O O B Ti B", "tags": "010000101011000010001100101101100111011101101010101010001111111000110110212121212221211122121222221122121221111222212111122112112111222211111221111111111111111111111", "positions_angstrom": [[1.927, 1.31, 7.83], [8.194, 8.928, 12.881], [3.949, 4.829, 6.058], [0.362, 1.265, 5.709], [1.901, 1.433, 6.197], [4.692, 8.739, 5.574], [6.527, 6.34, 12.437], [2.369, 4.428, 6.188], [1.402, 1.381, 12.338], [0.579, 6.617, 7.632], [0.595, 6.056, 12.588], [5.048, 5.696, 12.705], [9.398, 4.539, 7.409], [5.057, 4.369, 8.259], [8.849, 8.543, 6.254], [2.846, 0.21, 5.682], [0.674, 9.385, 12.226], [0.757, 1.27, 8.946], [10.086, 7.746, 5.533], [2.122, 8.178, 6.053], [9.334, 0.708, 12.255], [8.777, 5.296, 11.647], [7.41, 8.107, 5.621], [7.438, 3.297, 8.635], [5.321, 2.772, 10.232], [5.612, 6.641, 6.868], [4.821, 7.916, 9.717], [2.421, 8.282, 10.645], [5.364, 5.053, 6.828], [0.283, 3.692, 12.033], [4.39, 2.887, 11.552], [6.166, 9.104, 7.692], [8.04, 3.655, 7.158], [2.854, 3.299, 11.29], [0.149, 5.193, 9.797], [8.892, 8.303, 9.472], [9.86, 1.13, 8.141], [0.305, 0.327, 12.887], [4.408, 1.355, 12.086], [0.806, 2.501, 9.92], [2.357, 2.89, 5.635], [8.419, 9.682, 10.233], [7.464, 6.036, 11.131], [6.804, 4.389, 6.347], [1.364, 2.694, 11.426], [1.598, 4.3, 7.644], [4.554, 9.203, 11.98], [5.981, 8.136, 6.385], [6.731, 0.324, 11.867], [1.528, 5.65, 5.434], [5.199, 0.097, 11.422], [9.491, 1.085, 6.554], [6.107, 3.853, 9.358], [8.904, 10.156, 6.102], [3.611, 9.394, 7.88], [0.962, 7.053, 6.115], [5.01, 4.078, 12.462], [10.404, 8.068, 10.012], [7.889, 7.214, 10.116], [1.032, 10.42, 9.814], [6.504, 5.093, 10.267], [8.191, 10.161, 11.784], [3.931, 7.975, 11.09], [8.875, 8.168, 7.828], [4.966, 9.235, 8.771], [0.256, 5.11, 8.147], [3.996, 6.544, 11.828], [10.372, 5.148, 11.445], [3.306, 9.262, 6.281], [1.015, 9.047, 10.674], [5.126, 10.492, 9.786], [8.444, 2.309, 6.334], [2.541, 6.566, 23.504], [2.639, 0.206, 19.868], [2.537, 1.316, 23.507], [8.258, 10.09, 15.04], [6.039, 9.006, 23.563], [4.703, 3.416, 18.542], [4.286, 1.356, 21.553], [9.597, 7.838, 20.03], [9.54, 5.195, 22.033], [4.289, 2.609, 23.137], [0.79, 7.858, 23.135], [9.516, 3.79, 18.112], [7.788, 7.859, 23.134], [1.685, 4.656, 15.441], [0.705, 6.423, 19.411], [7.791, 8.788, 19.003], [7.788, 1.359, 21.552], [0.789, 2.608, 23.136], [0.941, 1.314, 19.32], [2.54, 9.006, 23.566], [9.972, 2.432, 16.75], [0.791, 4.08, 21.747], [0.785, 1.357, 21.551], [2.54, 3.757, 23.564], [9.538, 6.563, 23.505], [7.786, 6.608, 21.55], [0.992, 0.218, 17.664], [2.834, 9.37, 18.047], [6.037, 6.565, 23.505], [9.539, 3.754, 23.558], [4.098, 0.66, 17.651], [2.542, 10.445, 22.038], [9.97, 0.487, 16.255], [6.039, 1.316, 23.507], [6.039, 5.195, 22.034], [7.47, 2.931, 18.633], [9.384, 5.24, 19.838], [7.933, 6.611, 19.149], [4.189, 1.688, 19.423], [7.789, 9.331, 21.747], [6.039, 10.445, 22.037], [9.54, 9.003, 23.558], [6.04, 3.757, 23.562], [7.873, 1.173, 19.348], [4.287, 6.606, 21.548], [1.631, 8.016, 18.803], [4.359, 8.396, 18.852], [2.31, 2.611, 18.763], [6.112, 5.8, 19.715], [4.289, 4.079, 21.747], [4.289, 7.857, 23.135], [4.393, 4.012, 15.939], [5.692, 9.867, 16.527], [7.79, 2.609, 23.135], [7.472, 9.101, 16.817], [6.167, 3.568, 17.209], [4.289, 9.329, 21.748], [2.526, 5.57, 19.99], [2.63, 4.258, 17.223], [4.246, 6.541, 19.349], [9.541, 10.444, 22.035], [0.793, 9.331, 21.748], [2.54, 5.194, 22.035], [7.789, 4.081, 21.746], [5.966, 0.666, 19.796], [9.728, 6.782, 17.783], [8.254, 0.412, 17.535], [3.564, 5.881, 17.606], [9.73, 2.339, 19.521], [9.539, 1.312, 23.508], [0.788, 6.606, 21.55], [2.181, 7.257, 14.361], [7.642, 7.881, 14.982], [0.338, 0.331, 14.489], [10.266, 7.695, 16.933], [7.96, 4.897, 17.371], [1.993, 7.884, 15.532], [9.693, 8.899, 16.778], [9.498, 10.268, 19.883], [5.078, 4.886, 15.159], [9.435, 5.764, 15.046], [5.26, 0.594, 16.856], [4.624, 5.791, 14.27], [2.693, 8.827, 16.157], [7.871, 6.089, 15.785], [0.828, 4.745, 18.093], [7.094, 7.138, 17.28], [6.469, 4.811, 15.394], [5.941, 1.738, 16.561], [0.832, 7.282, 16.138], [8.069, 8.989, 14.237], [0.845, 5.93, 14.47], [9.016, 8.974, 19.626]]}, "structure_after_r2SCAN": {"cell_angstrom": [10.5, 10.5, 29.0], "elements": "O O O O Si O O Si O O O Si O O Si O O Si O O O O O O O O O O Si O Si O Si O O Si O Si O O O O Si O Si O O Si O O Si Si Si O O Si O O O O O Si Si O Si Si O Si Si Si O O O O O O O O O O Hf Hf Hf Hf Hf O Hf O O Hf Hf O O O O O O O O Hf O O O Hf Hf O Hf O O Hf Hf O Hf O O Hf O O O O O O Hf O O Hf Hf Hf O O Hf Hf Hf O Hf O O O O O O O O O O O B O B O O B O B O O Ti O O O O O B Ti B", "tags": "010000101011000010001100101101100111011101101010101010001111111000110110212121212221211122121222221122121221111222212111122112112111222211111221111111111111111111111", "positions_angstrom": [[1.927, 1.31, 7.83], [8.273, 8.984, 12.71], [3.949, 4.829, 6.058], [0.362, 1.265, 5.709], [1.901, 1.433, 6.197], [4.692, 8.739, 5.574], [6.502, 6.382, 12.39], [2.369, 4.428, 6.188], [1.44, 1.441, 12.239], [0.579, 6.617, 7.632], [0.528, 6.225, 12.432], [5.02, 5.725, 12.615], [9.398, 4.539, 7.409], [5.057, 4.369, 8.259], [8.849, 8.543, 6.254], [2.846, 0.21, 5.682], [0.688, 9.434, 12.192], [0.757, 1.27, 8.946], [10.086, 7.746, 5.533], [2.122, 8.178, 6.053], [9.36, 0.789, 12.085], [8.743, 5.268, 11.6], [7.41, 8.107, 5.621], [7.438, 3.297, 8.635], [5.351, 2.761, 10.228], [5.612, 6.641, 6.868], [4.835, 7.916, 9.7], [2.412, 8.29, 10.591], [5.364, 5.053, 6.828], [0.351, 3.787, 12.028], [4.405, 2.9, 11.529], [6.166, 9.104, 7.692], [8.04, 3.655, 7.158], [2.888, 3.346, 11.212], [0.135, 5.21, 9.773], [8.872, 8.326, 9.451], [9.86, 1.13, 8.141], [0.316, 0.407, 12.756], [4.401, 1.37, 12.075], [0.781, 2.535, 9.888], [2.357, 2.89, 5.635], [8.385, 9.741, 10.11], [7.446, 6.054, 11.096], [6.804, 4.389, 6.347], [1.39, 2.773, 11.363], [1.598, 4.3, 7.644], [4.536, 9.201, 11.956], [5.981, 8.136, 6.385], [6.725, 0.35, 11.824], [1.528, 5.65, 5.434], [5.183, 0.103, 11.412], [9.491, 1.085, 6.554], [6.109, 3.854, 9.348], [8.904, 10.156, 6.102], [3.611, 9.394, 7.88], [0.962, 7.053, 6.115], [5.014, 4.098, 12.443], [10.369, 8.09, 10.021], [7.871, 7.244, 10.105], [1.029, 10.425, 9.8], [6.485, 5.11, 10.242], [8.199, 10.241, 11.649], [3.915, 7.981, 11.045], [8.875, 8.168, 7.828], [4.966, 9.235, 8.771], [0.256, 5.11, 8.147], [3.964, 6.518, 11.708], [10.342, 5.194, 11.392], [3.306, 9.262, 6.281], [1.008, 9.05, 10.649], [5.104, 10.498, 9.779], [8.444, 2.309, 6.334], [2.542, 6.786, 23.246], [2.623, 0.4, 19.617], [2.538, 1.536, 23.249], [8.235, 10.249, 14.811], [6.039, 9.226, 23.304], [4.729, 3.616, 18.406], [4.287, 1.576, 21.294], [9.604, 8.059, 19.77], [9.54, 5.415, 21.774], [4.29, 2.829, 22.879], [0.791, 8.078, 22.876], [9.514, 4.006, 17.881], [7.788, 8.079, 22.876], [1.666, 4.843, 15.222], [0.698, 6.638, 19.156], [7.779, 9.006, 18.77], [7.789, 1.579, 21.294], [0.79, 2.828, 22.877], [0.93, 1.513, 19.07], [2.54, 9.226, 23.308], [9.964, 2.655, 16.517], [0.791, 4.3, 21.488], [0.786, 1.577, 21.292], [2.54, 3.977, 23.306], [9.538, 6.783, 23.246], [7.787, 6.828, 21.292], [0.972, 0.419, 17.423], [2.81, 9.581, 17.772], [6.038, 6.785, 23.246], [9.54, 3.974, 23.3], [4.071, 0.864, 17.397], [2.542, 10.665, 21.78], [9.931, 0.696, 16.064], [6.039, 1.536, 23.249], [6.04, 5.415, 21.775], [7.484, 3.139, 18.427], [9.387, 5.462, 19.595], [7.921, 6.826, 18.923], [4.184, 1.874, 19.178], [7.789, 9.551, 21.488], [6.04, 10.665, 21.779], [9.54, 9.223, 23.3], [6.04, 3.977, 23.303], [7.864, 1.375, 19.102], [4.288, 6.826, 21.289], [1.58, 8.22, 18.468], [4.312, 8.595, 18.61], [2.304, 2.795, 18.489], [6.106, 6.003, 19.48], [4.289, 4.299, 21.489], [4.289, 8.077, 22.876], [4.359, 4.112, 15.773], [5.661, 10.079, 16.261], [7.79, 2.829, 22.877], [7.424, 9.302, 16.594], [6.155, 3.769, 17.044], [4.29, 9.549, 21.49], [2.52, 5.796, 19.735], [2.603, 4.439, 16.989], [4.241, 6.733, 19.082], [9.541, 10.664, 21.777], [0.794, 9.551, 21.49], [2.54, 5.414, 21.776], [7.789, 4.301, 21.487], [5.963, 0.859, 19.548], [9.698, 6.967, 17.514], [8.203, 0.628, 17.286], [3.575, 6.053, 17.346], [9.74, 2.551, 19.279], [9.54, 1.532, 23.249], [0.789, 6.826, 21.292], [2.156, 7.444, 14.119], [7.637, 8.039, 14.812], [0.336, 0.461, 14.351], [10.229, 7.92, 16.701], [7.938, 5.109, 17.194], [1.957, 8.114, 15.264], [9.649, 9.126, 16.611], [9.505, 10.481, 19.622], [5.028, 5.02, 15.02], [9.409, 5.916, 14.867], [5.242, 0.805, 16.616], [4.536, 5.913, 14.15], [2.67, 9.048, 15.885], [7.853, 6.262, 15.612], [0.823, 4.962, 17.865], [7.043, 7.335, 17.08], [6.418, 4.992, 15.248], [5.938, 1.95, 16.378], [0.765, 7.551, 15.853], [8.084, 9.118, 14.05], [0.819, 6.121, 14.285], [9.018, 9.191, 19.367]]}, "run_times": ["melt and quench of 2 cells with the learned potential PET-MAD, 64 runs (165 atoms): 2,406 to 5,073 s each on 4 vCPUs (AMD EPYC, Intel Xeon).", "r²SCAN relaxation, 128 runs (165 atoms): 118 to 1,093 s each on 16 vCPUs (AMD EPYC, Intel Xeon).", "HSE06 single point, 4 runs (165 atoms): 463 to 652 s each on 16 vCPUs (AMD EPYC, Intel Xeon)."]}